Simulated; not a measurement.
{"formula": "Sc7In3N2", "space_group": "Cmmm", "property": "optical response and colour of a metal", "method": {"name": "r²SCAN", "program": "dft", "known_error": "In our tests on 21 metals, its reflectance near 633 nm missed the measured one by 4 percentage points in the median, but by 19 to 28 in copper, TiN and AuAl₂, and in an earlier test by 38 in VN."}, "notes": ["The spectrum is that of independent particles, without local fields or spin–orbit coupling. The free electrons' damping isn't calculated, but taken as 0.1 eV. The transitions between bands are smeared by 0.1 eV, and their lifetimes, which would smooth peaks and dips, are left out.", "A reflectance is a flat surface's at normal incidence, and the colour is that of its mirror reflection in daylight. They and ε are means over polarisations. The film is free-standing and has that mean ε, and the sunlight is AM1.5G. The sphere is far smaller than the wavelength, and a value for a range is a mean over photon energy. The dip is the lowest clear local minimum from 390 to 750 nm, and its place is only rough.", "The lowest plasmon is taken as the first energy at which ε₁ rises through zero with an ε₂ under 2, or under 5 if that zero is sharp. The strongest peak of energy loss can lie far higher. Over 8 eV ε₁ often grazes zero, so the plasmon can be many eV wide, and another zero could have counted. Its energy hasn't been tested against measurement."], "structure": {"cell": {"a": 4.481, "b": 22.636, "c": 4.399}, "sites": [["Sc", "2a", 0, 0, 0], ["Sc", "4i", 0, 0.1975, 0], ["Sc", "4i", 0, 0.3988, 0], ["Sc", "4j", 0, 0.0967, 0.5], ["In", "2c", 0.5, 0, 0.5], ["In", "4j", 0, 0.3047, 0.5], ["N", "4i", 0, 0.0983, 0]], "relaxed_in": "r²SCAN", "starting_structure": "a calculated one from the Alexandria database"}, "values": {"unscreened_plasma_energy_of_free_electrons_eV": 2.09, "least_unscreened_plasma_energy_over_polarisations_eV": 1.76, "polarisation_of_plasmon_and_onset": "along c", "lowest_plasmon_eV": 14.0, "interband_onset_eV": null, "reflectance_percent": {"450 nm": 49, "550 nm": 47, "633 nm": 49, "650 nm": 49}, "permittivity_at_633_nm": {"ε1": 5.6, "ε2": 19}, "dip_in_reflectance": {"wavelength_nm": 520, "reflectance_percent": 46}, "interband_ε2": {"0.5 eV": 25, "0.75 eV": 14, "1 eV": 16, "1.25 eV": 16, "1.5 eV": 20, "2 eV": 18, "3 eV": 14, "5 eV": 9.1}, "colour_CIELAB": {"L*": 74, "a*": 3, "b*": -1, "C*": 3}, "sunlight_absorbed_by_an_opaque_piece_percent": 52, "daylight_through_a_10_nm_film_percent": 26, "width_of_hyperbolic_range_eV": 0.0, "absorption_of_a_small_sphere_in_water_um2_per_um3": {"400 to 700 nm": 14, "700 to 1350 nm": 4.2}, "mean_interband_ε2_from_800_to_2500_nm": 17}, "ground_state": {"method": "r²SCAN", "program": "dft", "energy_above_hull_meV_per_atom": 34, "magnetic_order": "none"}, "notes_on_the_results": {"notes": ["The free electrons' plasma energy is 2.09 eV (2.1 along a, 1.8 along b and 2.4 along c). The plasmon is given for light polarised along c, where the crystal conducts best. That polarisation's ε₁ first rises through zero at 0.59 eV, but with an ε₂ of 25 that is too damped to count as a plasmon. The lowest zero that is sharp, or has little loss, is the plasmon at 14.00 eV.", "Up to 8 eV, the mean ε₂ of the transitions between bands has a local peak of 22 at 1.7 eV. For light polarised along c, the ε₂ of the transitions between bands is already over 1 at 0.3 eV, the lowest energy that is looked at, so no onset is given. A clear window, in which it stays under 1 just above the plasmon, is looked for only where the plasmon lies under 5 eV.", "At 633 nm, depending on the polarisation, it reflects 47% along a, 51% along b and 48% along c, a contrast of 4 points.", "The absorption of a small sphere of it in water has no strong, clear peak between 0.5 and 5 eV, but rises to 55 μm² per μm³ by 5 eV. The sphere's plasmon needs ε₁ near −3.5 and a small ε₂.", "From 4.38 eV to 4.87 eV, ε₁ is negative for one polarisation and positive for another, and that is the widest of several such stretches. But to count as hyperbolic it has to be larger in size than ε₂ in both, and no such range is 0.05 eV wide. Within that stretch it comes nearest at 4.60 eV, where ε is −1.7 + 9.9i along a, 1.7 + 9.5i along b and 0.38 + 9.0i along c."]}, "run_times": {"this_property": ["r²SCAN single point with independent-particle optics (12 atoms, 288 k-points, 101 empty bands): 45 min on 4 vCPUs (AMD EPYC)."]}}